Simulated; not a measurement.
{"formula": "CrMn4Ga", "space_group": "C2/m", "property": "magnetic moments under pressure", "method": {"name": "r²SCAN, from cells of slightly less and more volume with the shape and atoms relaxed, at 0 K", "program": "dft", "known_error": "In our tests of r²SCAN on three strongly magnetic metals, the net moment's fall with pressure was within 12% of the measured one in two of them, but three times too small in YFe₂, and in 29 crystals whose d ln m/d ln V was 1 or more, another meta-GGA found no magnetic order in half, and typically differed by a factor of two in the rest."}, "notes": ["r²SCAN can give V, Cr or Mn moments that are too large, or that the real metal lacks, and may then make it far too soft. In one test, on ten metals in which a third or more of the atoms were of those elements and had at least 1 μB, three bulk moduli were 24 to 43% below the measured ones, and the rest within 18%.", "The remaining notes are on the crystal's structure and ground state.", "r²SCAN puts the magnetic metals Cr, Fe and Co too low in energy beside many of their compounds, so one that has been made can seem unstable, most of all where that element is among its competing phases.", "r²SCAN can give a metal moments that are too large, or that the real one lacks, and can choose the wrong order.", "r²SCAN's large moments on Mn made several metals' volumes over 5% too large in our tests."], "values": {"log_moment_slope_with_log_volume": 0.69, "hydrostatic_bulk_modulus_GPa": 85.8}, "structure": {"cell": {"a": 9.655, "b": 3.131, "c": 6.098, "beta": 108.49}, "sites": [["Cr", "2a", 0, 0, 0], ["Mn", "4i", 0.3322, 0, 0.1606], ["Mn", "4i", 0.3315, 0, 0.6701], ["Ga", "2c", 0, 0, 0.5]], "relaxed_in": "r²SCAN", "starting_structure": "a calculated one from the Alexandria database"}, "ground_state": {"method": "r²SCAN", "program": "dft", "energy_above_hull_meV_per_atom": 34, "magnetic_order": "antiferromagnetic"}, "notes_on_the_results": {"notes": ["With 2% less and more volume (steps of 0.02 in ln V), and the shape and atoms relaxed, in the same magnetic order, the pressure changes by +1.79 and −1.64 GPa, which is a bulk modulus of 85.8 GPa. Each 1% of volume changes a by 0.33%, b by 0.35% and c by 0.32%, and the angles too.", "The integral of the spin density's size, which is 3.22 μB per atom, changes by −1.41% when squeezed and by +1.35% when stretched, so d ln m/d ln V is 0.69."]}, "run_times": {"this_property": ["r²SCAN relaxation in a fixed cell, 9 runs (12 atoms, 480 k-points, spin-polarised): from 28 s (1 step) to 87 s (3 steps) on 16 vCPUs (Intel Xeon), summing to 7.4 min."]}}